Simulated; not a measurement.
{"layers_of": "O", "formula": "O", "series": "Only the coverage changes.", "face": "δ-Ni₂Si(100)", "about": "Part of a network of reactions for the thermal atomic layer deposition of Ni2Si on itself. The slab was cut from the crystal at rev-vdW-DF2's lattice (a = 5.016, b = 3.715, c = 7.040 Å), and is 6.9 Å thick, with its lowest 44% of atoms held and Ni outermost. In rev-vdW-DF2 it had the lowest surface energy, by only 1 to 3%, of 57 endings of 9 low-index faces that aren't polar, each in its smallest cell, at chemical potentials midway between those of the film's equilibria with its two neighbouring solids. In rev-vdW-DF2's tests of this slab with Cl, CO and an adatom, a finer k-mesh than the energies' moved an energy of adsorption by up to 0.007 eV (0.5%), a wider cell (where the site was the same) by 0.009 eV (0.7%), and more held layers by 0.07 eV (5.0%), where the percentages are of those energies' mean size. The film is taken to be this form of the crystal, though it may grow in another, or be amorphous.", "method": "Plane-wave PAW DFT in our DFT code. rev-vdW-DF2 made the structures and vibrations, from starts that learned potentials proposed, and r²SCAN+rVV10, optB88-vdW and RPBE are single points on those structures. optB88-vdW is close kin to rev-vdW-DF2, so their agreement shows little. RPBE has no dispersion, so it binds large fragments too weakly, to the slab and to each other. A star marks what is adsorbed. Energies are electronic, with no zero-point energy unless they say so. PET-MAD ran with D3 dispersion. The slab is Ni48Si24, with its lowest 32 atoms held, in a cell of 1.05 nm² by 22.5 Å, with a dipole correction. Its k-mesh is 2×2 shifted for structures and 3×3 for energies, which are extrapolated from a Gaussian smearing of 0.2 eV. Each energy had a search for lower electronic states. rev-vdW-DF2's also tested for a magnet, and the other methods have spin only where it found one. Each layer is the lowest that was found with every copy whole and touching the slab, and with no atom of the slab over about 1.8 Å from its site. It has to repeat with the cell, so an order that doesn't fit is missed. Copies may not come within bonding distance, of about 1.25 single bonds, except by metal, Si or B atoms, or as bare P. Nothing here tests a layer against breaking up, or against a compound of the film.", "known_errors": ["Against 9 binding energies of H, O and small molecules on Ru, Rh and Ir, derived from measurements, the mean absolute error was 0.33 eV (29% of the mean size) in rev-vdW-DF2, 0.49 (43%) in r²SCAN+rVV10, 0.33 (29%) in optB88-vdW and 0.29 (25%) in RPBE. In rev-vdW-DF2, all of them were too strong. RPBE's error is mostly that of NH₃ and two alkanes, which it binds too weakly or not at all. In rev-vdW-DF2, 7 differences between them of over 0.2 eV (0.61 on average) were 25% off, and 100% had the right sign. So rev-vdW-DF2 missed our pass mark (0.2 eV and 25%, with differences under 50% off and 85% right in sign). Trends between faces are barely tested. No measured case had a halogen, a precursor or a large ligand, or was on Mo or a compound.", "Against the 7 densest layers seen in vacuum on Ru and Rh, the mean absolute error was 0.10 of a layer (17% of the mean size) in rev-vdW-DF2, 0.14 (23%) in r²SCAN+rVV10, 0.10 (17%) in optB88-vdW and 0.08 (14%) in RPBE. Ours end where one more molecule binds by under 30 kT, partly at assumed temperatures, and Cl's and Br's were 56% and 31% too dense in rev-vdW-DF2, though slow sticking may limit the measured ones. Against 2 measured falls of binding with coverage on Ru, the mean absolute error was 0.18 eV (41% of the mean size) in rev-vdW-DF2, 0.15 (34%) in r²SCAN+rVV10, 0.18 (40%) in optB88-vdW and 0.07 (16%) in RPBE. So rev-vdW-DF2 met our pass mark (20% in the layers, and 0.2 eV and 50% in the falls). No measured case was of a large ligand, or on Mo or a compound.", "For 42 random fragments and faces, a search twice as long from another seed differed by 0.010 eV a copy on average over 216 counts (4% of their mean change with coverage), and 0.24 at worst, where no atom of the slab had moved by over 0.8 Å. Where one had, it was 0.037 eV a copy on average over 69 counts (11% of their mean change with coverage), and 0.23 at worst.", "In 54 random cases with no spin in the narrower cells, VASP's r²SCAN+rVV10 gave the changes in a copy's mean energy with coverage within 0.011 eV of this program's on average (2.4% of their mean size), and 0.05 eV at worst."], "search": "At each count the learned potential PET-MAD began 64 to 96 relaxations, of ordered and random arrangements and of changes to the lowest. Another learned potential also ranked the lowest, with short anneals. DFT relaxed up to 4 of each count, and a lower one may exist.", "reaction": "½ O2(g) → O*", "how_to_read": "A further copy's energy is the mean for those added since the row before. Structures have z from the clean slab's highest atom. Only the last listed copy vibrates, with everything else still, and it needn't be a typical one.", "clean_face_in_rev-vdW-DF2": {"sides_Å": [[10.24, 0.0], [-0.55, 10.22]], "repeats_of_its_smallest_cell": 4, "work_function_eV": 4.95, "highest_atoms_Å": "Ni 7.19 0.84 -2.36; Ni 4.50 3.40 -2.36; Ni 9.34 8.51 -2.36; Ni 1.80 5.95 -2.36; Ni 5.19 6.83 -1.86; Ni 2.49 9.38 -1.86; Ni 7.89 4.27 -1.86; Ni 0.35 1.72 -1.85; Ni 6.86 8.59 -1.33; Ni 4.71 0.92 -1.33; Ni 9.55 6.03 -1.33; Ni 2.01 3.48 -1.33; Si 8.38 10.20 -0.63; Si 6.24 2.53 -0.63; Si 0.85 7.64 -0.63; Si 3.54 5.09 -0.63; Si 4.67 8.98 -0.65; Si 2.52 1.31 -0.65; Si 7.36 6.42 -0.64; Si -0.17 3.87 -0.65; Ni 3.08 7.30 -0.69; Ni 0.39 9.86 -0.69; Ni 5.78 4.75 -0.69; Ni 8.47 2.20 -0.69; Ni 6.74 0.36 0.00; Ni 4.04 2.91 0.00; Ni 8.88 8.02 0.00; Ni 1.34 5.47 0.00"}, "layers": [{"copies": 1, "per_nm²": 1.0, "each_further_copy_eV": {"rev-vdW-DF2": -2.69, "r²SCAN+rVV10": -2.83, "optB88-vdW": -2.74, "RPBE": -2.31, "range": "0.52 eV, 20% of their mean size (0.14 eV without RPBE)", "signs": "agree"}, "in_rev-vdW-DF2": {"copies_by_their_bonds": {"O to 1 Ni and 1 Si": 1}, "bonds_to_the_slab_Å": {"O–Ni": "1.86", "O–Si": "1.63"}, "mean_bader_charge_e": -1.3, "work_function_eV": 5.19, "largest_move_of_a_slab_atom_Å": 0.17, "the_last_copy's_wavenumbers_cm-1": "146 432 684", "structure_Å": "O 2.94 1.75 0.86"}}, {"copies": 4, "per_nm²": 3.8, "each_further_copy_eV": {"rev-vdW-DF2": -2.67, "r²SCAN+rVV10": -2.81, "optB88-vdW": -2.71, "RPBE": -2.25, "range": "0.56 eV, 21% of their mean size (0.14 eV without RPBE)", "signs": "agree"}, "mean_of_all_copies_eV": {"rev-vdW-DF2": -2.67, "r²SCAN+rVV10": -2.82, "optB88-vdW": -2.72, "RPBE": -2.27}, "in_rev-vdW-DF2": {"copies_by_their_bonds": {"O to 2 Ni and 1 Si": 2, "O to 1 Ni and 1 Si": 2}, "bonds_to_the_slab_Å": {"O–Ni": "1.83 to 1.95", "O–Si": "1.64 to 1.69"}, "to_the_nearest_other_copy_Å": "3.59 to 4.02", "mean_bader_charge_e": -1.27, "work_function_eV": 5.7, "largest_move_of_a_slab_atom_Å": 0.46, "the_last_copy_is_bonded": "O to 2 Ni and 1 Si", "the_last_copy's_wavenumbers_cm-1": "316 427 602", "structure_Å": "O 0.24 8.31 0.74; O 0.32 4.30 0.82; O 2.92 1.83 0.82; O 6.94 1.97 0.74"}}, {"copies": 6, "per_nm²": 5.7, "each_further_copy_eV": {"rev-vdW-DF2": -2.36, "r²SCAN+rVV10": -2.48, "optB88-vdW": -2.42, "RPBE": -1.96, "range": "0.52 eV, 23% of their mean size (0.12 eV without RPBE)", "signs": "agree"}, "mean_of_all_copies_eV": {"rev-vdW-DF2": -2.57, "r²SCAN+rVV10": -2.7, "optB88-vdW": -2.62, "RPBE": -2.16}, "in_rev-vdW-DF2": {"copies_by_their_bonds": {"O to 1 Ni and 1 Si": 4, "O to 2 Ni and 1 Si": 2}, "bonds_to_the_slab_Å": {"O–Ni": "1.83 to 1.94", "O–Si": "1.61 to 1.69"}, "to_the_nearest_other_copy_Å": "3.54 to 3.64", "mean_bader_charge_e": -1.27, "work_function_eV": 6.22, "largest_move_of_a_slab_atom_Å": 0.46, "the_last_copy_is_bonded": "O to 2 Ni and 1 Si", "the_last_copy's_wavenumbers_cm-1": "318 445 608", "structure_Å": "O 0.37 8.38 0.69; O 0.33 4.27 0.87; O 4.00 8.25 0.64; O 2.90 1.84 0.87; O 6.68 5.72 0.64; O 7.00 2.09 0.69"}}, {"copies": 8, "per_nm²": 7.6, "mean_of_all_copies_eV": {"rev-vdW-DF2": -2.5, "r²SCAN+rVV10": -2.64, "optB88-vdW": -2.58, "RPBE": -2.06}, "in_rev-vdW-DF2": {"copies_by_their_bonds": {"O to 2 Ni and 1 Si": 5, "O to 1 Ni and 1 Si": 2, "O to 2 Si": 1}, "bonds_to_the_slab_Å": {"O–Ni": "1.83 to 2.04", "O–Si": "1.60 to 1.70"}, "to_the_nearest_other_copy_Å": "2.72 to 3.40", "mean_bader_charge_e": -1.31, "work_function_eV": 6.02, "largest_move_of_a_slab_atom_Å": 1.33, "the_last_copy_is_bonded": "O to 1 Ni and 1 Si", "the_last_copy's_wavenumbers_cm-1": "198 432 738", "structure_Å": "O 5.64 7.76 1.21; O 3.27 5.94 0.54; O 2.83 2.07 0.82; O 4.66 10.16 0.41; O 7.10 2.12 0.70; O -0.23 5.06 0.38; O 0.30 8.41 0.68; O 6.99 5.46 0.62"}}, {"copies": 10, "per_nm²": 9.6, "mean_of_all_copies_eV": {"rev-vdW-DF2": -2.46, "r²SCAN+rVV10": -2.59, "optB88-vdW": -2.55, "RPBE": -2.0}, "in_rev-vdW-DF2": {"copies_by_their_bonds": {"O to 2 Ni and 1 Si": 6, "O to 2 Si": 2, "O to 1 Ni and 1 Si": 2}, "bonds_to_the_slab_Å": {"O–Ni": "1.83 to 2.13", "O–Si": "1.59 to 1.69"}, "to_the_nearest_other_copy_Å": "2.61 to 3.13", "copies_under_a_slab_atom": 1, "mean_bader_charge_e": -1.35, "work_function_eV": 6.27, "largest_move_of_a_slab_atom_Å": 1.54, "the_last_copy_is_bonded": "O to 2 Ni and 1 Si", "the_last_copy's_wavenumbers_cm-1": "320 477 688", "structure_Å": "O 5.93 3.24 0.46; O 3.26 6.25 0.68; O 8.61 0.94 0.66; O 8.39 6.57 0.47; O 3.31 1.54 0.49; O 5.95 7.63 1.02; O 0.87 2.46 1.28; O 9.08 3.92 0.11; O 0.73 5.18 1.70; O 4.68 10.00 0.51"}}, {"copies": 12, "per_nm²": 11.5, "mean_of_all_copies_eV": {"rev-vdW-DF2": -2.45, "r²SCAN+rVV10": -2.63, "optB88-vdW": -2.56, "RPBE": -2.0}, "in_rev-vdW-DF2": {"copies_by_their_bonds": {"O to 1 Ni and 1 Si": 8, "O to 2 Ni and 1 Si": 2, "O to 1 Ni and 2 Si": 2}, "bonds_to_the_slab_Å": {"O–Ni": "1.84 to 2.01", "O–Si": "1.58 to 1.78"}, "to_the_nearest_other_copy_Å": "2.57 to 2.82", "copies_under_a_slab_atom": 4, "mean_bader_charge_e": -1.38, "work_function_eV": 6.88, "moment_of_the_cell_μB": 0.0, "largest_move_of_a_slab_atom_Å": 1.48, "the_last_copy_is_bonded": "O to 1 Ni and 1 Si", "the_last_copy's_wavenumbers_cm-1": "249 427 765", "structure_Å": "O 8.05 7.76 1.64; O 3.21 2.65 1.64; O 5.88 -0.21 1.54; O 0.48 4.90 1.54; O 9.14 4.42 -0.56; O 4.30 -0.70 -0.56; O 5.75 7.85 0.02; O 0.91 2.74 0.02; O 1.33 10.56 0.72; O 6.73 5.45 0.72; O 8.88 2.63 1.28; O 3.49 7.74 1.28"}}, {"copies": 13, "per_nm²": 12.4, "mean_of_all_copies_eV": {"rev-vdW-DF2": -2.44, "r²SCAN+rVV10": -2.59, "optB88-vdW": -2.55, "RPBE": -1.97}, "in_rev-vdW-DF2": {"copies_by_their_bonds": {"O to 1 Ni and 1 Si": 7, "O to 2 Ni and 1 Si": 2, "O to 3 Ni and 1 Si": 2, "O to 1 Ni and 2 Si": 2}, "bonds_to_the_slab_Å": {"O–Ni": "1.82 to 2.20", "O–Si": "1.58 to 1.75"}, "to_the_nearest_other_copy_Å": "2.52 to 2.90", "copies_under_a_slab_atom": 3, "mean_bader_charge_e": -1.36, "work_function_eV": 6.74, "largest_move_of_a_slab_atom_Å": 1.47, "the_last_copy_is_bonded": "O to 2 Ni and 1 Si", "the_last_copy's_wavenumbers_cm-1": "321 465 626", "structure_Å": "O 8.21 7.80 1.73; O 3.51 1.45 0.40; O 5.48 10.04 1.48; O 0.21 5.21 1.49; O 9.53 4.24 -0.82; O 4.00 9.28 -0.67; O 5.91 7.71 0.18; O 1.36 3.07 0.55; O 1.16 0.29 1.00; O 7.26 5.41 0.54; O 9.01 2.69 1.15; O 3.55 7.86 1.36; O 4.42 4.84 0.62"}}, {"copies": 14, "per_nm²": 13.4, "mean_of_all_copies_eV": {"rev-vdW-DF2": -2.37, "r²SCAN+rVV10": -2.52, "optB88-vdW": -2.48, "RPBE": -1.91}, "in_rev-vdW-DF2": {"copies_by_their_bonds": {"O to 1 Ni and 1 Si": 8, "O to 3 Ni and 1 Si": 2, "O to 1 Ni and 2 Si": 2, "O to 2 Ni and 1 Si": 2}, "bonds_to_the_slab_Å": {"O–Ni": "1.82 to 2.09", "O–Si": "1.58 to 1.74"}, "to_the_nearest_other_copy_Å": "2.55 to 2.81", "copies_under_a_slab_atom": 4, "mean_bader_charge_e": -1.35, "work_function_eV": 7.05, "largest_move_of_a_slab_atom_Å": 1.44, "the_last_copy_is_bonded": "O to 2 Ni and 1 Si", "the_last_copy's_wavenumbers_cm-1": "314 407 650", "structure_Å": "O 8.32 7.62 1.75; O 3.47 2.51 1.75; O 5.38 10.04 1.46; O 0.55 4.92 1.46; O 9.51 4.14 -0.81; O 4.12 9.25 -0.81; O 6.01 7.73 0.19; O 1.16 2.61 0.18; O 2.44 0.23 0.49; O 7.28 5.34 0.49; O 8.95 2.69 1.21; O 3.55 7.81 1.21; O 9.35 10.04 0.62; O 4.51 4.93 0.62"}}, {"copies": 16, "per_nm²": 15.3, "mean_of_all_copies_eV": {"rev-vdW-DF2": -2.29, "r²SCAN+rVV10": -2.5, "optB88-vdW": -2.4, "RPBE": -1.81}, "in_rev-vdW-DF2": {"copies_by_their_bonds": {"O to 1 Ni and 1 Si": 7, "O to 3 Ni and 1 Si": 4, "O to 2 Ni and 1 Si": 3, "O to 2 Ni and 2 Si": 1, "O to 1 Ni and 2 Si": 1}, "bonds_to_the_slab_Å": {"O–Ni": "1.83 to 2.17", "O–Si": "1.57 to 1.78"}, "to_the_nearest_other_copy_Å": "2.52 to 2.81", "copies_under_a_slab_atom": 5, "mean_bader_charge_e": -1.33, "work_function_eV": 7.12, "moment_of_the_cell_μB": 1.7, "largest_move_of_a_slab_atom_Å": 1.67, "the_last_copy_is_bonded": "O to 3 Ni and 1 Si", "the_last_copy's_wavenumbers_cm-1": "283 451 588", "structure_Å": "O 6.72 5.31 0.75; O 3.07 2.57 2.12; O 3.42 7.93 0.99; O 5.81 7.64 -0.19; O 0.51 4.72 1.79; O 1.01 2.69 0.16; O 4.17 9.59 -0.95; O 7.90 7.70 1.65; O 8.83 2.64 1.26; O 2.54 0.48 0.33; O 5.58 9.74 1.40; O 9.29 4.32 -0.56; O 9.48 10.16 0.66; O 0.25 6.88 0.34; O 3.38 5.05 0.89; O 5.27 1.92 0.43"}}], "denser_layers": "With 17 copies DFT's relaxations left no such layer: one of the slab's atoms left its site (3 starts). So the last row is where the search ended, and a real layer may saturate before or after it.", "lower_structures": ["In rev-vdW-DF2, with 12 in the cell, a start in which one of the slab's atoms left its site ended 0.13 eV a cell lower, so that layer is at best metastable.", "In rev-vdW-DF2, with 16 in the cell, a start in which one of the slab's atoms left its site ended 0.90 eV a cell lower, so that layer is at best metastable."], "whether_the_methods_agree_on_further_copies": {"margin_eV": 0.05, "on_each_member's_sign": {"agree": 3, "disagree": 0}, "on_each_pair's_order": {"agree": 2, "disagree": 0, "too_close_to_tell": 1}}, "doubts": ["Some of these results are doubtful; see the notes after them."], "notes_on_the_results": {"doubts": ["The layer of 16 has a moment in r²SCAN+rVV10 that differs from rev-vdW-DF2's by over 2 μB, so that energy may include the slab's own magnetism.", "With 8, 10, 12, 13, 14, 16 in the cell, atoms of the slab move by up to 1.7 Å, which the listed structures don't show. So those energies include a lifting of atoms or a rebuilding of the face, which wasn't searched for itself. They can lie several eV a cell above the lowest, so no further copy's energy is listed between such a row and the next."]}, "run_times": ["a search for a fragment's layers with the learned potential PET-MAD (92 atoms): 3,345 s on 16 vCPUs (AMD EPYC).", "anneals by molecular dynamics, and relaxations with a learned potential, and not DFT, 10 runs (73 to 89 atoms): 93 to 132 s each on one shared H100.", "relaxations with a learned potential, and not DFT, 10 runs (73 to 89 atoms): 1 to 5 s each on one shared H100.", "rev-vdW-DF2 relaxation of a slab in our DFT code, 39 runs (72 to 89 atoms): 23 to 276 s each on 16 vCPUs (AMD EPYC).", "rev-vdW-DF2 single point on a slab in our DFT code, with a search for lower electronic states, 11 runs (72 to 88 atoms): 21 to 767 s each on 16 vCPUs (AMD EPYC).", "r²SCAN+rVV10 single point on a slab in our DFT code, with a search for lower electronic states, 10 runs (72 to 88 atoms): 89 to 2,544 s each on 16 vCPUs (AMD EPYC).", "optB88-vdW single point on a slab in our DFT code, with a search for lower electronic states, 10 runs (72 to 88 atoms): 32 to 468 s each on 16 vCPUs (AMD EPYC).", "RPBE single point on a slab in our DFT code, with a search for lower electronic states, 10 runs (72 to 88 atoms): 26 to 277 s each on 16 vCPUs (AMD EPYC).", "rev-vdW-DF2 force constants of an adsorbate by finite differences in our DFT code, 9 runs (73 to 88 atoms): 72 to 129 s each on 16 vCPUs (AMD EPYC)."]}